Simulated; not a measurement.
{"formula": "KYVCl6", "space_group": "P-31c", "property": "magnetic ground state among collinear orders", "method": {"name": "r²SCAN+U+rVV10 (U = 1 eV on V)", "program": "dft", "known_error": "On oxides and halides with a U in our tests, it told rightly whether a magnet has a net moment or is an antiferromagnet in 158 of 184, missed measured ordered moments by 0.3 μB on average, and gave an order to 10 of 11 that really have none. Its competing phases and elements may have used any of our builds. Put on one zero, their energies agreed within 0.13 meV per atom in nine of ten, but about one magnetic run in fifty ended in another state."}, "notes": ["The moments are spins alone, and a site's is that within a sphere whose radius is about 0.4 of its atom's shortest bond.", "In our tests on five chlorides and bromides, the gap in r²SCAN with a U was up to 1.5 eV too narrow."], "caution": "Some of these results are doubtful; see the notes after them.", "values": {"magnetic_order": "ferromagnetic", "kind_of_order_is_decided_in_this_method": false, "net_moment_μB_per_formula_unit": 3.0, "magnetisation_T": 0.14, "site_moments_μB": {"V": 2.5}, "list_of_orders": [{"order": "parallel spins", "energy_meV_per_magnetic_atom": 0}, {"order": "spins opposed in none of the V–V pairs at 6.64 Å and half at 7.72 Å", "energy_meV_per_magnetic_atom": 0.0}, {"order": "spins opposed in none of the V–V pairs at 6.64 Å and all at 7.72 Å", "energy_meV_per_magnetic_atom": 0.0}, {"order": "spins opposed in 2/3 of the V–V pairs at 6.64 Å and 1/3 at 7.72 Å", "energy_meV_per_magnetic_atom": 0.2}]}, "structure": {"cell": {"a": 6.637, "c": 13.403}, "sites": [["K", "2b", 0, 0, 0], ["Y", "2c", "1/3", "2/3", 0.25], ["V", "2d", "2/3", "1/3", 0.25], ["Cl", "12i", 0.0155, 0.3733, 0.6407]], "relaxed_in": "r²SCAN+U+rVV10 (U = 1 eV on V)", "starting_structure": "a calculated one from the Alexandria database"}, "ground_state": {"method": "r²SCAN+U+rVV10", "program": "dft", "energy_above_hull_meV_per_atom": 27}, "notes_on_the_results": {"notes": ["By their coarse meshes of k-points, the list's energies can be several meV off.", "The lowest orders that were compared lie within 1 meV per magnetic atom of each other, so in this method the crystal would order only below about 10 K, if at all, unless other pairs of spins couple more strongly.", "The magnetic order is undecided, since the lowest states are too close to rank with confidence. One of them has opposed spins and no net moment, and the values are for another.", "This is the lowest state found from seven collinear starts. The list's distances and energies, per V, are from rougher runs with fewer k-points, on the structure relaxed from parallel spins. The list leaves out further states, from +0.2 up."]}}